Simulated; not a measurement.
{"material": "amorphous Si₀.₉Ho₀.₁O₁.₉₅ on GaN", "family": "amorphous insulators on GaN and silicon carbide", "design": {"channel": "GaN", "host": "Si", "guest": "Ho", "share": 0.1, "nitrogen": 0}, "what": "one cell of amorphous Si₀.₉Ho₀.₁O₁.₉₅", "formula": "Ho4O76Si35", "method": "Quenched from the melt with the learned potential PET-MAD, which also gave the vibrations, and relaxed with its cell in r²SCAN (our DFT code). The gap with vibrations is from one snapshot, so its difference from the gap at rest is noisy. A gap is at Γ. It passes over one filled level for every 20 anions, and up to as many empty ones that are spread over fewer than ten atoms. The optical permittivity is from r²SCAN in VASP.", "check_against_measurements": {"summary": "Barriers for holes were compared with 18 photoemission values from three groups, mostly of simple oxides on GaN. A change of insulator within one group's values was 0.63 eV off, against 1.03 eV for predicting no change, but among the metal oxides alone it was hardly better than predicting no change. Barriers for electrons failed the same check (1.6 eV off, no better than no change), and oxynitrides, the interface's own dipole and the other properties are unchecked.", "properties": {"barrier for holes": {"bar": "missed, with an error in a change of 0.63 eV, where 0.5 was allowed and predicting no change gives 1.03", "least_change_taken_as_resolved": "0.65 eV"}}, "failed": {"barrier for electrons": "an error in a change of 1.63 eV, against a bar of 0.50 and 1.60 for predicting no change"}}, "known_limit": "Against 12 measured cases on GaN and SiC, ten of this method's conduction edges were within about 0.8 eV, as often high as low. MgO's was about 3 eV too low, and that of an oxide of Al and Ti 1.5 eV too high. So a change in the barrier for electrons between insulators was no better than predicting none. Where our DFT code holds a lanthanide's 4f shell in the core, it uses pslibrary's PAW files with an added f projector. That projector was set by agreement with VASP, so a repeat in VASP isn't wholly independent.", "caveats": ["The learned potential treated Ho as Y. DFT has Ho with its 4f shell in the core, so the edges leave out any 4f levels.", "By our own rule, a cell is partly crystallised if its cations' strongest Bragg peak is over half a perfect crystal's. Glassy ones have 0.15 to 0.4 of it, and some lie between.", "The hybrid's gaps of these glasses can miss those of real films by about 2 eV either way. Silica's is 9.9 eV against a measured 8.9 (Afanas'ev and Stesmans, 2000), and MgO's barriers on GaN are 2.3 eV for holes and 0.1 for electrons, against a measured 1.2 and 2.8 (Supardan and colleagues, 2019)."], "quench_ps": 13.8, "partly_crystallised": false, "density_g_cm3": 2.864, "optical_permittivity_zz": 2.284, "gap_ev": {"r2scan": 5.418, "hse06": 6.513, "dielectric_dependent_pbe0": 9.176, "dielectric_dependent_pbe0_with_vibrations": 8.958}, "cations": {"Ho": {"anions_around": 7.0, "median_bond_angstrom": 2.345}, "Si": {"anions_around": 4.0, "median_bond_angstrom": 1.617}}, "largest_force_left_ev_angstrom": 0.02, "structure_from_learned_potential": {"lattice_angstrom": [[11.894, 0.0, 0.0], [0.0, 11.894, 0.0], [0.0, 0.0, 11.894]], "sites_fractional": [["Si", 0.5256, 0.3836, 0.4178], ["Si", 0.9715, 0.1454, 0.0344], ["Si", 0.0057, 0.3987, 0.9811], ["Ho", 0.9073, 0.2026, 0.6009], ["Si", 0.4188, 0.7967, 0.7321], ["O", 0.2976, 0.1447, 0.4649], ["O", 0.7591, 0.1698, 0.2846], ["O", 0.681, 0.9797, 0.1236], ["Si", 0.8331, 0.6998, 0.0678], ["O", 0.1341, 0.8144, 0.9292], ["O", 0.7363, 0.6753, 0.408], ["O", 0.1595, 0.4201, 0.7206], ["Si", 0.4823, 0.4529, 0.1705], ["O", 0.048, 0.1428, 0.1476], ["O", 0.6264, 0.1719, 0.036], ["O", 0.4005, 0.157, 0.0188], ["O", 0.1676, 0.062, 0.314], ["O", 0.2915, 0.7292, 0.0526], ["O", 0.0345, 0.439, 0.4718], ["Ho", 0.1661, 0.5574, 0.5566], ["O", 0.9595, 0.7492, 0.7919], ["Si", 0.9128, 0.6631, 0.695], ["Ho", 0.684, 0.6006, 0.5608], ["Si", 0.7593, 0.3008, 0.3139], ["O", 0.0207, 0.0664, 0.9346], ["O", 0.3165, 0.5248, 0.8298], ["Si", 0.1692, 0.2877, 0.6761], ["O", 0.9525, 0.7016, 0.0003], ["O", 0.9171, 0.4538, 0.8943], ["Si", 0.8852, 0.4788, 0.1907], ["O", 0.2755, 0.9201, 0.4458], ["Si", 0.0613, 0.9424, 0.6154], ["Si", 0.8055, 0.8728, 0.5996], ["O", 0.8215, 0.5682, 0.7403], ["O", 0.338, 0.8062, 0.8408], ["O", 0.4578, 0.4405, 0.3077], ["O", 0.718, 0.8784, 0.4967], ["Si", 0.7409, 0.8971, 0.2128], ["O", 0.0157, 0.6136, 0.6288], ["Si", 0.391, 0.666, 0.1231], ["O", 0.2407, 0.4203, 0.4482], ["Si", 0.8384, 0.4362, 0.782], ["O", 0.8442, 0.1165, 0.0657], ["Si", 0.5825, 0.4197, 0.8472], ["Si", 0.409, 0.5503, 0.728], ["O", 0.729, 0.0164, 0.9103], ["O", 0.9314, 0.926, 0.5828], ["O", 0.4604, 0.2874, 0.4908], ["O", 0.5217, 0.3113, 0.9029], ["Si", 0.9035, 0.4537, 0.4335], ["Si", 0.2495, 0.8127, 0.525], ["O", 0.6422, 0.8398, 0.2873], ["O", 0.6249, 0.0914, 0.7344], ["O", 0.6386, 0.3335, 0.3638], ["O", 0.4913, 0.3268, 0.122], ["O", 0.1122, 0.0394, 0.532], ["Si", 0.8299, 0.0823, 0.3645], ["O", 0.9882, 0.4451, 0.1076], ["O", 0.3078, 0.9481, 0.9998], ["O", 0.0845, 0.9867, 0.742], ["O", 0.8216, 0.8112, 0.1436], ["O", 0.1301, 0.8289, 0.5902], ["O", 0.5103, 0.4576, 0.7363], ["O", 0.9269, 0.5127, 0.3139], ["O", 0.7962, 0.3752, 0.2052], ["O", 0.3971, 0.6907, 0.2538], ["O", 0.5449, 0.7376, 0.4733], ["O", 0.1085, 0.2752, 0.324], ["Si", 0.7453, 0.0407, 0.7769], ["Si", 0.7192, 0.0724, 0.033], ["Si", 0.5037, 0.0339, 0.724], ["O", 0.2277, 0.1086, 0.879], ["O", 0.8226, 0.7372, 0.6213], ["O", 0.1136, 0.6097, 0.855], ["O", 0.3441, 0.555, 0.611], ["O", 0.9807, 0.2677, 0.9807], ["O", 0.0901, 0.2054, 0.7525], ["Si", 0.6042, 0.6097, 0.0325], ["Si", 0.0694, 0.1498, 0.2806], ["Si", 0.659, 0.7842, 0.4112], ["Si", 0.2147, 0.0408, 0.439], ["O", 0.4446, 0.0965, 0.6179], ["O", 0.1073, 0.2685, 0.5535], ["O", 0.1369, 0.4159, 0.941], ["O", 0.9623, 0.1187, 0.3552], ["O", 0.8571, 0.324, 0.4107], ["O", 0.7167, 0.6797, 0.9978], ["O", 0.5465, 0.4944, 0.4912], ["O", 0.4761, 0.6721, 0.7408], ["O", 0.3811, 0.5259, 0.1135], ["O", 0.4313, 0.0515, 0.8366], ["O", 0.5975, 0.5253, 0.1437], ["Si", 0.184, 0.4943, 0.8405], ["Si", 0.2689, 0.8233, 0.9572], ["Ho", 0.4168, 0.6213, 0.4172], ["Si", 0.0408, 0.7197, 0.8971], ["O", 0.3431, 0.8034, 0.6208], ["O", 0.8216, 0.9629, 0.3006], ["O", 0.8217, 0.5035, 0.522], ["O", 0.7563, 0.9195, 0.7155], ["O", 0.8917, 0.3554, 0.6912], ["O", 0.5772, 0.5269, 0.9288], ["O", 0.8291, 0.5894, 0.1438], ["Si", 0.5103, 0.2398, 0.0191], ["Si", 0.3425, 0.0648, 0.9368], ["O", 0.7995, 0.1017, 0.4931], ["O", 0.5096, 0.8967, 0.716], ["Si", 0.1033, 0.0896, 0.8294], ["O", 0.8478, 0.12, 0.7456], ["Si", 0.3802, 0.2, 0.558], ["Si", 0.132, 0.3454, 0.4371], ["O", 0.3005, 0.2579, 0.6564], ["O", 0.5046, 0.7001, 0.0514], ["O", 0.7113, 0.3934, 0.814], ["O", 0.2444, 0.696, 0.4581]]}, "structure_after_r2scan": {"lattice_angstrom": [[11.774, -0.33, 0.337], [-0.33, 12.069, -0.05], [0.337, -0.05, 11.684]], "sites_fractional": [["Si", 0.5208, 0.3841, 0.4079], ["Si", 0.9669, 0.1547, 0.0519], ["Si", 0.0093, 0.4052, 0.9957], ["Ho", 0.9062, 0.2034, 0.5876], ["Si", 0.4311, 0.7966, 0.7173], ["O", 0.3046, 0.1339, 0.4666], ["O", 0.7687, 0.178, 0.2869], ["O", 0.6808, 0.9875, 0.1292], ["Si", 0.8397, 0.7058, 0.0698], ["O", 0.1477, 0.8037, 0.9178], ["O", 0.7342, 0.6703, 0.4091], ["O", 0.1663, 0.418, 0.7199], ["Si", 0.4738, 0.4489, 0.1636], ["O", 0.0252, 0.1227, 0.1687], ["O", 0.612, 0.1706, 0.0337], ["O", 0.3875, 0.1541, 0.0133], ["O", 0.1628, 0.0634, 0.3193], ["O", 0.2941, 0.7201, 0.0494], ["O", 0.0276, 0.4322, 0.482], ["Ho", 0.1582, 0.5581, 0.5666], ["O", 0.9704, 0.7517, 0.7799], ["Si", 0.9106, 0.6621, 0.6911], ["Ho", 0.6664, 0.5991, 0.5625], ["Si", 0.761, 0.3078, 0.3135], ["O", 0.0104, 0.0798, 0.945], ["O", 0.3247, 0.533, 0.8304], ["Si", 0.1737, 0.2863, 0.6768], ["O", 0.9585, 0.6964, 0.9924], ["O", 0.9134, 0.4198, 0.9051], ["Si", 0.8883, 0.5019, 0.2036], ["O", 0.2699, 0.916, 0.4396], ["Si", 0.0546, 0.9364, 0.6233], ["Si", 0.7989, 0.8592, 0.6076], ["O", 0.8492, 0.5605, 0.7643], ["O", 0.3609, 0.7969, 0.8396], ["O", 0.4489, 0.4356, 0.3033], ["O", 0.7161, 0.8644, 0.5035], ["Si", 0.7457, 0.905, 0.2083], ["O", 0.0013, 0.6279, 0.5952], ["Si", 0.389, 0.6583, 0.1193], ["O", 0.2364, 0.4409, 0.4383], ["Si", 0.8476, 0.4266, 0.7847], ["O", 0.831, 0.1463, 0.0628], ["Si", 0.5827, 0.4194, 0.8367], ["Si", 0.4164, 0.5538, 0.7193], ["O", 0.7279, 0.024, 0.9117], ["O", 0.9292, 0.9073, 0.58], ["O", 0.4578, 0.2878, 0.4861], ["O", 0.5163, 0.3102, 0.8939], ["Si", 0.8975, 0.4592, 0.4506], ["Si", 0.2483, 0.8119, 0.5267], ["O", 0.6512, 0.8339, 0.2865], ["O", 0.6356, 0.0936, 0.7304], ["O", 0.6324, 0.3341, 0.3488], ["O", 0.4793, 0.3243, 0.1159], ["O", 0.1104, 0.0354, 0.54], ["Si", 0.8223, 0.0891, 0.3715], ["O", 0.9909, 0.4795, 0.1098], ["O", 0.3104, 0.9391, 0.9996], ["O", 0.0642, 0.9843, 0.7517], ["O", 0.8274, 0.8275, 0.1275], ["O", 0.1323, 0.8318, 0.6037], ["O", 0.5159, 0.4632, 0.7259], ["O", 0.9282, 0.5239, 0.3313], ["O", 0.8049, 0.3889, 0.2083], ["O", 0.3904, 0.6819, 0.2523], ["O", 0.5363, 0.7275, 0.4676], ["O", 0.1127, 0.2767, 0.3232], ["Si", 0.7499, 0.041, 0.775], ["Si", 0.7113, 0.0828, 0.0343], ["Si", 0.5121, 0.0355, 0.7152], ["O", 0.2239, 0.0883, 0.8748], ["O", 0.8032, 0.7264, 0.6413], ["O", 0.1145, 0.6078, 0.8243], ["O", 0.3429, 0.5553, 0.6093], ["O", 0.0129, 0.279, 0.0304], ["O", 0.0958, 0.2049, 0.7613], ["Si", 0.6073, 0.6057, 0.0268], ["Si", 0.0664, 0.1486, 0.2946], ["Si", 0.6582, 0.7756, 0.4103], ["Si", 0.2136, 0.035, 0.4403], ["O", 0.4553, 0.1014, 0.6146], ["O", 0.1173, 0.2709, 0.5516], ["O", 0.1402, 0.4344, 0.9463], ["O", 0.9589, 0.129, 0.3866], ["O", 0.8461, 0.332, 0.4189], ["O", 0.7282, 0.6719, 0.9991], ["O", 0.5398, 0.4944, 0.4813], ["O", 0.4914, 0.6755, 0.7164], ["O", 0.3768, 0.5195, 0.1085], ["O", 0.434, 0.0445, 0.8312], ["O", 0.5949, 0.5206, 0.1371], ["Si", 0.1896, 0.4994, 0.8354], ["Si", 0.2798, 0.8137, 0.9539], ["Ho", 0.4049, 0.6088, 0.4143], ["Si", 0.0474, 0.7162, 0.8821], ["O", 0.3445, 0.8053, 0.6176], ["O", 0.8235, 0.9755, 0.2972], ["O", 0.8067, 0.503, 0.5405], ["O", 0.7532, 0.9162, 0.7235], ["O", 0.9036, 0.3526, 0.6866], ["O", 0.5812, 0.5268, 0.9184], ["O", 0.8336, 0.6133, 0.1679], ["Si", 0.5005, 0.2378, 0.012], ["Si", 0.338, 0.0555, 0.9322], ["O", 0.7769, 0.1026, 0.5007], ["O", 0.5196, 0.902, 0.6957], ["Si", 0.0963, 0.0882, 0.8334], ["O", 0.8607, 0.1149, 0.7364], ["Si", 0.384, 0.1944, 0.5584], ["Si", 0.1318, 0.353, 0.4356], ["O", 0.3045, 0.2538, 0.659], ["O", 0.5097, 0.6934, 0.0472], ["O", 0.7115, 0.3896, 0.8028], ["O", 0.2403, 0.693, 0.4644]]}, "run_times": ["r²SCAN and HSE06 on the channel's crystal in our DFT code (4 atoms): 11 s on 16 vCPUs (Intel Xeon).", "melt, quench and vibrations of the glass with PET-MAD, 6 runs (115 atoms): 1,109 to 2,383 s each on 4 vCPUs (AMD EPYC, Intel Xeon).", "r²SCAN relaxation of the glass in our DFT code, 6 runs (115 atoms): 134 to 605 s each on 16 vCPUs (AMD EPYC, Intel Xeon).", "levels of the glass in our DFT code, once with HSE06 and twice with dielectric-dependent PBE0, 6 runs (115 atoms): 195 to 886 s each on 16 vCPUs (AMD EPYC, Intel Xeon).", "melt and quench of the insulator on the channel with PET-MAD, 10 runs (295 atoms): 1,285 to 1,988 s each on 16 vCPUs (AMD EPYC, Intel Xeon).", "r²SCAN relaxation of the stack in our DFT code, 10 runs (385 atoms): 460 to 963 s each on 16 vCPUs (AMD EPYC, Intel Xeon)."]}